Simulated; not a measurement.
{"formula": "La2Mg2Co", "space_group": "P4/mmm", "property": "magnetic moments under pressure", "method": {"name": "r²SCAN, from cells of slightly less and more volume with the shape and atoms relaxed, at 0 K", "program": "dft", "known_error": "In our tests of r²SCAN on three strongly magnetic metals, the net moment's fall with pressure was within 12% of the measured one in two of them, but three times too small in YFe₂, and in 29 crystals whose d ln m/d ln V was 1 or more, another meta-GGA found no magnetic order in half, and typically differed by a factor of two in the rest."}, "notes": ["The remaining notes are on the crystal's structure and ground state.", "r²SCAN puts the magnetic metals Cr, Fe and Co too low in energy beside many of their compounds, so one that has been made can seem unstable, most of all where that element is among its competing phases."], "caution": "The crystal's structure or ground state is in some doubt; see the notes after the results.", "structure": {"cell": {"a": 5.191, "c": 5.22}, "sites": [["La", "2e", 0, 0.5, 0.5], ["Mg", "1a", 0, 0, 0], ["Mg", "1c", 0.5, 0.5, 0], ["Co", "1b", 0, 0, 0.5]], "relaxed_in": "r²SCAN", "starting_structure": "a calculated one from the Alexandria database"}, "values": {"log_moment_slope_with_log_volume": 4.24, "hydrostatic_bulk_modulus_GPa": 42.8}, "ground_state": {"method": "r²SCAN", "program": "dft", "energy_above_hull_meV_per_atom": 89, "magnetic_order": "ferromagnetic", "kind_of_order_is_decided_in_this_method": false}, "notes_on_the_results": {"notes": ["With 2% less and more volume (steps of 0.02 in ln V), and the shape and atoms relaxed, in the same magnetic order, the pressure changes by +0.89 and −0.82 GPa, which is a bulk modulus of 42.8 GPa. Each 1% of volume changes a by 0.33% and c by 0.34%.", "The integral of the spin density's size, which is 0.06 μB per atom, changes by −8.53% when squeezed and by +8.43% when stretched, so d ln m/d ln V is 4.24. The net moment changes by −0.008 and +0.004 μB per formula unit.", "The remaining notes are on the crystal's structure and ground state.", "The magnetic order is undecided, since the lowest states are too close to rank with confidence. DFT often gives a metal weak moments that the real one lacks, so this one's may not be real."]}, "run_times": {"this_property": ["r²SCAN relaxation in a fixed cell, 5 runs (5 atoms, 600 k-points, spin-polarised, 1 step): 17 to 28 s each on 16 vCPUs (Intel Xeon), summing to 1.9 min."]}}